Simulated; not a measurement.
{"material": "Ga(010) on LaScO₃(100) (orthorhombic perovskite structure)", "family": "metal films on oxides and halides", "design": {"metal": "Ga(010)", "substrate": "LaScO3(100)"}, "interface": "Ga(010) on LaScO₃(100) (orthorhombic perovskite structure)", "metal_structure": "α-gallium", "model": "A clean film on a clean face, at 0 K. It is strained to a common cell with at least six of its atoms to a layer, and never to a smaller one or a multiple of that, even where the two lattices match, so it usually meets the face at many different sites. The work of adhesion is the work to part them, or twice the metal's surface energy if that is less. The contact angle follows from it by the Young–Dupré equation.", "method": "r²SCAN+rVV10 with PAW at 450 eV, in the DFT code. The learned potential PET-MAD searched for the face's reconstruction and the film's placing, and DFT relaxed the lowest that it found, with the ceramic's lower half held and the film's outer layers rigid. There is no dipole correction. Each material's crystal and surface energy, and an insulator's band edges, were calculated once beforehand, and aren't among this design's timed runs.", "check_against_measurements": {"summary": "The work of adhesion was compared with published wetting, mostly read at second hand (Harding 1970, Ogino 1973, Li 1992, Gladkikh 2015, and others). Nearly all is of liquid drops, whose works were divided by 0.78, the median ratio of the liquids' measured tensions to the calculated surface energies. On 46 pairs, changes were 0.73 J/m² off, against 0.84 for predicting none, but changes of substrate alone were no better than predicting none, and Fe, Co and Ni on silica came out about 1 J/m² too low. So the least change is supported only for a change of metal. A single contact angle, fitted to all pairs, does better, at 0.60. Pairs that reacted in the laboratory were left out, though some are allowed here, such as Ti on MgO. The angle was not scored, and the height and the barrier are unchecked. Three pairs that were found later, on Y₂O₃ and BaTiO₃, were missed by 0.4 to 0.6 J/m², and leave those figures nearly as they are. Only 16 of the listed crystals were compared, so the rest are unchecked, as are films of Sb, Bi and compounds.", "properties": {"work of adhesion": {"bar": "missed, with an error in a change of 0.73 J/m² where at most 0.45 was allowed, and 73% of signs right where 80% were needed", "least_change_taken_as_resolved": "0.8 J/m²"}}, "failed": {"a work of adhesion's change between two substrates": "an error in a change of 0.68 J/m², against a bar of 0.45 and 0.60 for predicting no change"}}, "warnings": ["To fit the cell, the film is strained by over 7% in one direction, far more than a thick film would hold. The work to part is that strained film's, while the metal's surface energy, which sets the contact angle and caps the work of adhesion, is the unstrained one."], "caution": "Some of these results are doubtful; see the notes after them.", "work_of_adhesion_J_per_m2": 1.12, "work_to_part_J_per_m2": 1.12, "work_to_part_before_sides_relax_J_per_m2": 1.68, "work_to_part_by_PET_MAD_J_per_m2": 0.99, "given_back_as_sides_relax_J_per_m2": {"film": 0.25, "ceramic": 0.32}, "contact_angle_degrees": 99, "metal_surface_energy_J_per_m2": 1.32, "ceramic_surface_energy_mean_of_both_faces_J_per_m2": 1.45, "first_layer_above_highest_ceramic_atom_angstrom": 1.77, "first_layer_to_nearest_ceramic_atom": {"Ga–O": {"least_angstrom": 1.91, "mean_angstrom": 2.73, "film_atoms": 14, "film_atoms_near_the_least": 6, "near_means_within_angstrom": 0.35}, "Ga–La": {"least_angstrom": 3.21, "mean_angstrom": 3.59, "film_atoms": 14, "film_atoms_near_the_least": 6, "near_means_within_angstrom": 0.35}, "Ga–Sc": {"least_angstrom": 3.03, "mean_angstrom": 3.45, "film_atoms": 14, "film_atoms_near_the_least": 7, "near_means_within_angstrom": 0.35}}, "in_the_top_angstrom_of_a_cell_of_the_bare_face": "4 O, 1 La and 2 Sc", "area_angstrom2": 137.2, "film_principal_strains": [0.0557, -0.0735], "angle_as_laid_between_film_shortest_in_plane_bond_and_face_shortest_repeat_degrees": 20.8, "k_mesh": [3, 2, 1], "electron_barrier_with_HSE06_edges_eV": 2.05, "ceramic_HSE06_gap_on_its_mesh_eV": 5.86, "barrier_range_over_the_middle_atoms_eV": 0.24, "barrier_definition": "The bulk's HSE06 conduction edge, lined up on the electrostatic potential at the slab's middle atoms, less the slab's r²SCAN+rVV10 Fermi level. The range is the span of those atoms' line-ups. That span is between single sites of a thin, relaxed slab, and isn't the mean's error. In 173 test designs the innermost atoms alone moved the mean by at most about 0.25 eV.", "bulk_HSE06_and_r2SCAN_edges_seconds_on_16_CPUs": 309, "crystals": ["LaScO₃ is indexed in Pnma, with a = 5.776 Å, b = 8.071 Å, c = 5.665 Å, as DFT relaxed it. It started from the Crystallography Open Database's entry 1532823, which PET-MAD relaxed first.", "Ga is indexed in Cmce, with a = 4.461 Å, b = 7.564 Å, c = 4.491 Å, as DFT relaxed it."], "structure_relaxed_by_PET_MAD": {"cell_angstrom": [[-8.071, 5.665, 0.0], [-8.071, -11.329, 0.0], [0.0, 0.0, 32.619]], "elements": ["O", "O", "O", "O", "O", "O", "La", "La", "La", "O", "O", "O", "Sc", "Sc", "Sc", "Sc", "Sc", "Sc", "O", "O", "O", "La", "La", "La", "O", "O", "O", "O", "O", "O", "O", "O", "O", "O", "O", "O", "La", "La", "La", "O", "O", "O", "Sc", "Sc", "Sc", "Sc", "Sc", "Sc", "O", "O", "O", "La", "La", "La", "O", "O", "O", "O", "O", "O", "O", "O", "O", "O", "O", "O", "La", "La", "La", "O", "O", "O", "Sc", "Sc", "Sc", "Sc", "Sc", "Sc", "O", "O", "O", "La", "La", "La", "O", "O", "O", "O", "O", "O", "O", "O", "O", "O", "O", "O", "La", "La", "La", "O", "O", "O", "Sc", "Sc", "Sc", "Sc", "Sc", "Sc", "O", "O", "O", "La", "La", "La", "O", "O", "O", "O", "O", "O", "Ga", "Ga", "Ga", "Ga", "Ga", "Ga", "Ga", "Ga", "Ga", "Ga", "Ga", "Ga", "Ga", "Ga", "Ga", "Ga", "Ga", "Ga", "Ga", "Ga", "Ga", "Ga", "Ga", "Ga", "Ga", "Ga", "Ga", "Ga", "Ga", "Ga", "Ga", "Ga", "Ga", "Ga", "Ga", "Ga", "Ga", "Ga", "Ga", "Ga", "Ga", "Ga", "Ga", "Ga", "Ga", "Ga", "Ga", "Ga", "Ga", "Ga", "Ga", "Ga", "Ga", "Ga", "Ga", "Ga", "Ga", "Ga", "Ga", "Ga", "Ga", "Ga", "Ga", "Ga", "Ga", "Ga", "Ga", "Ga", "Ga", "Ga", "Ga", "Ga", "Ga", "Ga", "Ga", "Ga", "Ga", "Ga", "Ga", "Ga", "Ga", "Ga", "Ga", "Ga"], "positions_angstrom": [[-12.227, -4.773, 5.501], [-4.155, 0.891, 5.501], [-4.155, -4.773, 5.501], [-7.952, -10.438, 5.5], [-7.952, 0.891, 5.5], [-7.952, -4.773, 5.5], [-10.09, 0.109, 6.211], [-10.09, -5.555, 6.211], [-2.018, 0.109, 6.211], [-6.054, -7.992, 6.114], [-6.054, 3.338, 6.114], [-6.054, -2.327, 6.114], [-7.97, -2.997, 6.434], [-7.97, -8.661, 6.434], [-7.97, 2.668, 6.434], [-12.209, -2.997, 6.433], [-4.138, 2.668, 6.433], [-4.138, -2.997, 6.433], [-10.09, -3.208, 6.499], [-10.09, -8.872, 6.499], [-10.09, 2.457, 6.499], [-14.126, -5.694, 6.536], [-6.055, -0.03, 6.536], [-6.055, -5.694, 6.536], [-11.725, -1.199, 7.526], [-11.725, -6.863, 7.526], [-3.653, -1.199, 7.526], [-8.454, -1.199, 7.526], [-8.454, -6.863, 7.526], [-8.454, 4.466, 7.526], [-12.518, -3.946, 8.154], [-4.447, 1.719, 8.154], [-4.447, -3.946, 8.154], [-7.659, -9.612, 8.153], [-7.659, 1.718, 8.153], [-7.659, -3.947, 8.153], [-10.09, -2.731, 8.971], [-10.09, -8.396, 8.971], [-2.019, -2.731, 8.971], [-6.054, -6.23, 9.076], [-14.125, -6.23, 9.076], [-6.054, -0.566, 9.076], [-8.049, -5.694, 9.234], [-8.049, 5.636, 9.234], [-8.049, -0.029, 9.234], [-12.13, -5.694, 9.233], [-4.059, -0.029, 9.233], [-4.059, -5.694, 9.233], [-10.09, -5.135, 9.326], [-2.018, 0.529, 9.326], [-10.09, 0.529, 9.326], [-14.125, -2.891, 9.602], [-6.054, 2.774, 9.602], [-6.054, -2.891, 9.602], [-11.69, -1.675, 10.446], [-11.69, -7.339, 10.446], [-3.618, -1.675, 10.446], [-8.489, -1.675, 10.446], [-8.489, -7.339, 10.446], [-8.489, 3.99, 10.446], [-12.492, -4.53, 11.024], [-4.423, 1.149, 11.012], [-4.415, -4.524, 11.008], [-7.698, -10.203, 11.031], [-7.699, 1.155, 11.016], [-7.676, -4.522, 11.0], [-10.083, -0.041, 11.849], [-10.096, -5.712, 11.857], [-2.003, -0.033, 11.837], [-6.051, -7.984, 12.003], [-6.063, 3.38, 12.026], [-6.044, -2.304, 11.997], [-8.077, -2.829, 12.157], [-8.08, -8.494, 12.166], [-8.092, 2.85, 12.183], [-12.094, -2.832, 12.169], [-4.032, 2.842, 12.177], [-4.016, -2.838, 12.156], [-10.089, -3.376, 12.37], [-10.091, -9.027, 12.385], [-10.088, 2.3, 12.384], [-14.121, -5.587, 12.445], [-6.082, 0.052, 12.369], [-6.049, -5.612, 12.388], [-11.688, -1.127, 13.308], [-11.733, -6.767, 13.321], [-3.617, -1.119, 13.301], [-8.461, -1.096, 13.283], [-8.45, -6.782, 13.29], [-8.488, 4.558, 13.353], [-12.518, -3.945, 13.992], [-4.47, 1.76, 13.963], [-4.399, -3.918, 13.963], [-7.68, -9.578, 14.007], [-7.703, 1.777, 13.998], [-7.633, -3.942, 13.907], [-10.076, -2.825, 14.767], [-10.034, -8.462, 14.798], [-10.122, 2.839, 14.811], [-6.026, -6.165, 14.762], [-14.153, -6.146, 14.847], [-6.047, -0.462, 14.721], [-8.095, -5.669, 14.966], [-8.176, 5.654, 15.054], [-8.115, -0.019, 15.021], [-12.037, -5.694, 15.041], [-3.988, -0.025, 14.91], [-12.038, -0.03, 15.004], [-10.065, -5.158, 14.984], [-2.064, 0.579, 15.049], [-10.084, 0.531, 15.058], [-6.048, -8.42, 15.358], [-6.071, 2.925, 15.286], [-6.043, -2.756, 15.292], [-11.861, -1.793, 16.091], [-11.871, -7.564, 16.065], [-3.85, -1.658, 16.155], [-8.206, -1.839, 15.982], [-8.248, -7.397, 16.115], [-8.477, 3.918, 16.213], [-19.505, -1.704, 17.901], [-17.149, -7.133, 18.008], [-23.023, -4.671, 17.717], [-20.867, -10.091, 17.779], [-16.592, -13.563, 17.852], [-24.671, -12.495, 17.93], [-22.074, -15.994, 17.967], [-13.515, -8.537, 19.066], [-19.941, -7.271, 18.052], [-17.492, -10.862, 18.091], [-23.513, -10.179, 17.738], [-19.104, -13.279, 17.813], [-27.517, -10.384, 17.862], [-16.571, -4.427, 17.835], [-18.639, -5.306, 19.454], [-16.047, -8.905, 19.602], [-22.082, -8.339, 19.362], [-19.725, -11.518, 19.568], [-25.503, -10.273, 19.416], [-23.214, -14.075, 19.506], [-20.744, -17.401, 19.764], [-21.286, -5.442, 19.526], [-18.678, -8.97, 19.513], [-23.728, -6.374, 19.714], [-22.358, -11.556, 19.566], [-20.629, -14.333, 19.532], [-25.94, -14.137, 19.541], [-15.274, -6.299, 19.556], [-21.49, -4.237, 21.913], [-19.184, -8.283, 21.913], [-16.878, -12.329, 21.913], [-22.643, -10.711, 21.913], [-20.337, -14.757, 21.913], [-26.102, -13.138, 21.913], [-15.725, -5.855, 21.913], [-20.521, -1.688, 21.913], [-18.215, -5.734, 21.913], [-15.909, -9.78, 21.913], [-21.674, -8.162, 21.913], [-19.368, -12.208, 21.913], [-25.134, -10.59, 21.913], [-22.828, -14.636, 21.913], [-20.337, -6.26, 23.337], [-18.031, -10.306, 23.337], [-23.796, -8.688, 23.337], [-21.49, -12.734, 23.337], [-27.255, -11.115, 23.337], [-24.949, -15.162, 23.337], [-14.572, -7.878, 23.337], [-19.368, -3.711, 23.337], [-17.062, -7.757, 23.337], [-22.828, -6.139, 23.337], [-20.521, -10.185, 23.337], [-18.215, -14.231, 23.337], [-23.981, -12.613, 23.337], [-21.674, -16.659, 23.337], [-19.76, -3.023, 25.694], [-17.454, -7.069, 25.694], [-23.22, -5.451, 25.694], [-20.914, -9.497, 25.694], [-18.607, -13.543, 25.694], [-24.373, -11.925, 25.694], [-22.067, -15.971, 25.694], [-14.18, -8.566, 25.694], [-19.945, -6.948, 25.694], [-17.639, -10.994, 25.694], [-23.404, -9.376, 25.694], [-21.098, -13.422, 25.694], [-26.863, -11.803, 25.694], [-16.486, -4.52, 25.694], [-18.607, -5.046, 27.119], [-16.301, -9.092, 27.119], [-22.067, -7.474, 27.119], [-19.76, -11.52, 27.119], [-25.526, -9.902, 27.119], [-23.22, -13.948, 27.119], [-20.914, -17.994, 27.119], [-21.098, -4.925, 27.119], [-18.792, -8.971, 27.119], [-24.557, -7.353, 27.119], [-22.251, -11.399, 27.119], [-19.945, -15.445, 27.119], [-25.71, -13.826, 27.119], [-15.333, -6.543, 27.119]]}, "structure_relaxed_by_DFT": {"cell_angstrom": [[-8.071, 5.665, 0.0], [-8.071, -11.329, 0.0], [0.0, 0.0, 32.619]], "elements": ["O", "O", "O", "O", "O", "O", "La", "La", "La", "O", "O", "O", "Sc", "Sc", "Sc", "Sc", "Sc", "Sc", "O", "O", "O", "La", "La", "La", "O", "O", "O", "O", "O", "O", "O", "O", "O", "O", "O", "O", "La", "La", "La", "O", "O", "O", "Sc", "Sc", "Sc", "Sc", "Sc", "Sc", "O", "O", "O", "La", "La", "La", "O", "O", "O", "O", "O", "O", "O", "O", "O", "O", "O", "O", "La", "La", "La", "O", "O", "O", "Sc", "Sc", "Sc", "Sc", "Sc", "Sc", "O", "O", "O", "La", "La", "La", "O", "O", "O", "O", "O", "O", "O", "O", "O", "O", "O", "O", "La", "La", "La", "O", "O", "O", "Sc", "Sc", "Sc", "Sc", "Sc", "Sc", "O", "O", "O", "La", "La", "La", "O", "O", "O", "O", "O", "O", "Ga", "Ga", "Ga", "Ga", "Ga", "Ga", "Ga", "Ga", "Ga", "Ga", "Ga", "Ga", "Ga", "Ga", "Ga", "Ga", "Ga", "Ga", "Ga", "Ga", "Ga", "Ga", "Ga", "Ga", "Ga", "Ga", "Ga", "Ga", "Ga", "Ga", "Ga", "Ga", "Ga", "Ga", "Ga", "Ga", "Ga", "Ga", "Ga", "Ga", "Ga", "Ga", "Ga", "Ga", "Ga", "Ga", "Ga", "Ga", "Ga", "Ga", "Ga", "Ga", "Ga", "Ga", "Ga", "Ga", "Ga", "Ga", "Ga", "Ga", "Ga", "Ga", "Ga", "Ga", "Ga", "Ga", "Ga", "Ga", "Ga", "Ga", "Ga", "Ga", "Ga", "Ga", "Ga", "Ga", "Ga", "Ga", "Ga", "Ga", "Ga", "Ga", "Ga", "Ga"], "positions_angstrom": [[-12.227, -4.773, 5.501], [-4.155, 0.891, 5.501], [-4.155, -4.773, 5.501], [-7.952, -10.438, 5.5], [-7.952, 0.891, 5.5], [-7.952, -4.773, 5.5], [-10.09, 0.109, 6.211], [-10.09, -5.555, 6.211], [-2.018, 0.109, 6.211], [-6.054, -7.992, 6.114], [-6.054, 3.338, 6.114], [-6.054, -2.327, 6.114], [-7.97, -2.997, 6.434], [-7.97, -8.661, 6.434], [-7.97, 2.668, 6.434], [-12.209, -2.997, 6.433], [-4.138, 2.668, 6.433], [-4.138, -2.997, 6.433], [-10.09, -3.208, 6.499], [-10.09, -8.872, 6.499], [-10.09, 2.457, 6.499], [-14.126, -5.694, 6.536], [-6.055, -0.03, 6.536], [-6.055, -5.694, 6.536], [-11.725, -1.199, 7.526], [-11.725, -6.863, 7.526], [-3.653, -1.199, 7.526], [-8.454, -1.199, 7.526], [-8.454, -6.863, 7.526], [-8.454, 4.466, 7.526], [-12.518, -3.946, 8.154], [-4.447, 1.719, 8.154], [-4.447, -3.946, 8.154], [-7.659, -9.612, 8.153], [-7.659, 1.718, 8.153], [-7.659, -3.947, 8.153], [-10.09, -2.731, 8.971], [-10.09, -8.396, 8.971], [-2.019, -2.731, 8.971], [-6.054, -6.23, 9.076], [-14.125, -6.23, 9.076], [-6.054, -0.566, 9.076], [-8.049, -5.694, 9.234], [-8.049, 5.636, 9.234], [-8.049, -0.029, 9.234], [-12.13, -5.694, 9.233], [-4.059, -0.029, 9.233], [-4.059, -5.694, 9.233], [-10.09, -5.135, 9.326], [-2.018, 0.529, 9.326], [-10.09, 0.529, 9.326], [-14.125, -2.891, 9.602], [-6.054, 2.774, 9.602], [-6.054, -2.891, 9.602], [-11.69, -1.675, 10.446], [-11.69, -7.339, 10.446], [-3.618, -1.675, 10.446], [-8.489, -1.675, 10.446], [-8.489, -7.339, 10.446], [-8.489, 3.99, 10.446], [-12.498, -4.529, 11.01], [-4.424, 1.147, 11.001], [-4.415, -4.522, 10.995], [-7.692, -10.199, 11.013], [-7.696, 1.155, 10.999], [-7.672, -4.519, 10.984], [-10.087, -0.044, 11.86], [-10.094, -5.718, 11.875], [-2.005, -0.036, 11.86], [-6.048, -7.986, 12.001], [-6.062, 3.373, 12.019], [-6.045, -2.307, 11.994], [-8.074, -2.836, 12.154], [-8.075, -8.5, 12.163], [-8.089, 2.842, 12.178], [-12.097, -2.84, 12.168], [-4.037, 2.833, 12.178], [-4.019, -2.843, 12.156], [-10.087, -3.368, 12.328], [-10.091, -9.018, 12.347], [-10.088, 2.31, 12.351], [-14.124, -5.591, 12.446], [-6.076, 0.051, 12.374], [-6.046, -5.613, 12.388], [-11.7, -1.135, 13.295], [-11.748, -6.781, 13.307], [-3.643, -1.124, 13.286], [-8.452, -1.104, 13.264], [-8.433, -6.787, 13.267], [-8.461, 4.547, 13.331], [-12.509, -3.952, 13.969], [-4.472, 1.751, 13.949], [-4.396, -3.933, 13.937], [-7.676, -9.588, 13.967], [-7.706, 1.766, 13.972], [-7.637, -3.947, 13.885], [-10.078, -2.833, 14.744], [-10.041, -8.472, 14.773], [-10.12, 2.824, 14.804], [-6.027, -6.158, 14.751], [-14.147, -6.125, 14.842], [-6.045, -0.461, 14.716], [-8.095, -5.667, 14.949], [-8.174, 5.655, 15.03], [-8.113, -0.029, 14.998], [-12.031, -5.704, 15.024], [-3.988, -0.029, 14.91], [-12.041, -0.035, 14.997], [-10.068, -5.168, 14.905], [-2.06, 0.561, 14.948], [-10.082, 0.52, 15.019], [-6.045, -8.409, 15.34], [-6.091, 2.94, 15.283], [-6.039, -2.746, 15.283], [-11.86, -1.793, 16.073], [-11.878, -7.571, 16.048], [-3.833, -1.675, 16.12], [-8.226, -1.842, 15.951], [-8.263, -7.408, 16.06], [-8.468, 3.929, 16.178], [-19.541, -1.684, 17.896], [-17.16, -7.099, 17.975], [-23.078, -4.726, 17.645], [-20.878, -10.147, 17.726], [-16.578, -13.597, 17.824], [-24.694, -12.504, 17.865], [-22.1, -16.006, 17.936], [-13.52, -8.588, 19.136], [-19.867, -7.326, 18.024], [-17.51, -10.932, 18.11], [-23.523, -10.207, 17.677], [-19.109, -13.32, 17.798], [-27.542, -10.37, 17.849], [-16.549, -4.413, 17.774], [-18.63, -5.244, 19.414], [-16.099, -8.93, 19.546], [-22.023, -8.343, 19.327], [-19.779, -11.566, 19.554], [-25.496, -10.319, 19.408], [-23.265, -14.08, 19.482], [-20.769, -17.382, 19.776], [-21.249, -5.515, 19.337], [-18.721, -9.062, 19.519], [-23.711, -6.391, 19.684], [-22.399, -11.566, 19.525], [-20.698, -14.294, 19.512], [-25.924, -14.11, 19.492], [-15.281, -6.342, 19.517], [-21.494, -4.265, 21.892], [-19.187, -8.312, 21.892], [-16.881, -12.358, 21.892], [-22.647, -10.739, 21.892], [-20.34, -14.785, 21.892], [-26.106, -13.167, 21.892], [-15.728, -5.884, 21.892], [-20.525, -1.716, 21.892], [-18.219, -5.763, 21.892], [-15.913, -9.809, 21.892], [-21.678, -8.19, 21.892], [-19.372, -12.236, 21.892], [-25.137, -10.618, 21.892], [-22.831, -14.664, 21.892], [-20.34, -6.288, 23.317], [-18.034, -10.334, 23.317], [-23.8, -8.716, 23.317], [-21.494, -12.762, 23.317], [-27.259, -11.144, 23.317], [-24.953, -15.19, 23.317], [-14.575, -7.907, 23.317], [-19.372, -3.74, 23.317], [-17.066, -7.786, 23.317], [-22.831, -6.167, 23.317], [-20.525, -10.213, 23.317], [-18.219, -14.259, 23.317], [-23.984, -12.641, 23.317], [-21.678, -16.687, 23.317], [-19.764, -3.052, 25.674], [-17.458, -7.098, 25.674], [-23.223, -5.479, 25.674], [-20.917, -9.525, 25.674], [-18.611, -13.572, 25.674], [-24.376, -11.953, 25.674], [-22.07, -15.999, 25.674], [-14.183, -8.595, 25.674], [-19.948, -6.976, 25.674], [-17.642, -11.022, 25.674], [-23.408, -9.404, 25.674], [-21.101, -13.45, 25.674], [-26.867, -11.832, 25.674], [-16.489, -4.549, 25.674], [-18.611, -5.075, 27.099], [-16.305, -9.121, 27.099], [-22.07, -7.502, 27.099], [-19.764, -11.548, 27.099], [-25.529, -9.93, 27.099], [-23.223, -13.976, 27.099], [-20.917, -18.022, 27.099], [-21.101, -4.953, 27.099], [-18.795, -9.0, 27.099], [-24.56, -7.381, 27.099], [-22.254, -11.427, 27.099], [-19.948, -15.473, 27.099], [-25.714, -13.855, 27.099], [-15.336, -6.572, 27.099]]}, "notes_on_the_results": {"warnings": ["The first layer's atoms have moved sideways against one another by 1.0 Å in rms, so that layer has turned or rearranged under the rest of the film, and the results are for that structure. In PET-MAD this placing takes 0.99 J/m² to part, against a median of 0.89 for all 16.", "The ceramic's top, from which the height is taken, is at its highest O, and 0.26 Å above the bare face's. Of the atoms in its outer 1 Å, 5 of 9 O have risen by 0.13 to 0.26 Å, 1 of 3 La has risen by 0.13 Å and 3 of 9 O have sunk by 0.28 to 0.40 Å. The rest have kept their heights within 0.1 Å.", "Ga(010) is a costly face of α-Ga (1.32 J/m², against 0.75 for (100) by the same method), so it overstates how strongly gallium can hold."]}, "run_times": ["search of a film's placings with PET-MAD (204 atoms): 229 s on 16 vCPUs (AMD EPYC).", "r²SCAN+rVV10 relaxation of a slab, 6 runs (84 to 204 atoms): 47 to 1,598 s each on 16 vCPUs (AMD EPYC, Intel Xeon).", "r²SCAN+rVV10 levels of a slab (204 atoms): 359 s on 16 vCPUs (Intel Xeon)."]}